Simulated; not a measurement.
{"formula": "YbIr2Si2", "space_group": "I4/mmm", "property": "plasma frequency and Fermi velocity", "method": {"name": "r²SCAN", "program": "The DFT code and BoltzTraP2 26.3.1", "known_error": "In our tests on 28 metals, its plasma frequencies missed the measured ones by 13% in the median and were mostly too high, most of all in the magnets Fe and FeSn, at 1.7 and 2.6 times the measured."}, "notes": ["BoltzTraP2 interpolated the bands from 264 irreducible k-points. The sums over the Fermi surface are at 300 K, without spin–orbit coupling. The plasma frequency is Drude's, unscreened. All electrons are taken to have one mean free path λ, which isn't calculated. Correlations that make electrons heavier are left out.", "These are the figures of the magnetic order that is given, and can change much with that order.", "The remaining notes are on the crystal's structure and ground state.", "r²SCAN binds trivalent Yb too weakly, by about 0.6 eV for each Yb atom beyond its usual error, and divalent YbCl₂ by 0.4, in our tests against measurement. It also puts Yb's filled 4f levels too high, which narrows the gap of a compound of divalent Yb or closes it."], "caution": "The crystal's structure or ground state is in some doubt; see the notes after the results.", "structure": {"cell": {"a": 4.064, "c": 9.895}, "sites": [["Yb", "2a", 0, 0, 0], ["Ir", "4d", 0, 0.5, 0.25], ["Si", "4e", 0, 0, 0.3767]], "relaxed_in": "r²SCAN", "starting_structure": "a calculated one from the Open Quantum Materials Database"}, "values": {"plasma_frequency_eV": 3.96, "rms_fermi_velocity_1e5_m_per_s": 3.92, "resistivity_times_mean_free_path_1e-16_ohm_m2": 15.6, "lowest_plasma_frequency_eV": 3.57, "highest_plasma_frequency_eV": 4.64, "resistivity_times_mean_free_path_along_best_axis_1e-16_ohm_m2": 11.6, "resistivity_times_mean_free_path_along_worst_axis_1e-16_ohm_m2": 18.9, "spin_polarisation_of_current_percent": 40}, "ground_state": {"method": "r²SCAN", "program": "dft", "energy_above_hull_meV_per_atom": 0, "magnetic_order": "ferromagnetic", "kind_of_order_is_decided_in_this_method": false}, "notes_on_the_results": {"notes": ["The plasma frequency is 3.57 eV in the ab plane and 4.64 along c, with a root mean square of 3.96.", "The resistivity times λ is 18.9 × 10⁻¹⁶ Ω m² in the ab plane and 11.6 along c, with a harmonic mean of 15.6.", "The mean plasma frequency is 3.31 eV for the majority spin and 2.16 eV for the minority spin, which add in squares. In these sums the two spins have 0.15 and 0.49 states per eV and atom, with root-mean-square velocities of 6.71 and 2.45 × 10⁵ m/s. With one relaxation time, the current's spin polarisation is 40%, in favour of the majority spin.", "The remaining notes are on the crystal's structure and ground state.", "Learned potentials relaxed some other structures of this formula and put them higher, and DFT didn't calculate them, so one may still be lower.", "The magnetic order is undecided, since the lowest states are too close to rank with confidence. DFT often gives a metal weak moments that the real one lacks, so this one's may not be real.", "Spin–orbit coupling takes the ground state's density of states at the Fermi level from 0.62 to 1.07 per eV per atom. So large a change may come from a sharp peak, and is then unreliable.", "Spin–orbit coupling takes the ground state's largest spin moment from 0.26 to 0.16 μB."]}, "run_times": {"this_property": ["r²SCAN single point with band energies (5 atoms, 1,152 k-points, bands at 89 k-points, spin-polarised): 17 s on 4 vCPUs (AMD EPYC).", "r²SCAN single point with band energies, 2 runs (5 atoms, 1,152 k-points, spin-polarised): 9 s (bands at 264 k-points) and 18 s (bands at 320 k-points) on 16 vCPUs (Intel Xeon).", "BoltzTraP2, band interpolation and Boltzmann transport, 2 runs (5 atoms, 12 bands): 17 s (89 irreducible k-points) and 23 s (264 irreducible k-points) on 4 vCPUs (AMD EPYC).", "Together these used 11 vCPU-minutes."]}}